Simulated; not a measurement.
{"formula": "CuAs2O6", "space_group": "C2/c", "property": "surface energy and band edges", "of": {"face": "(1 1 0)", "termination": "O (out of AsO), with As (out of AsO) at 1.53 Å and 2 O at 1.69 Å beneath it as cut"}, "method": {"name": "r²SCAN on a slab, with HSE06 for the band edges that are marked so", "program": "dft", "known_error": "Magnets with a gap are untested, and on ten faces of other crystals ionisation energies were on average 0.8 eV too low in r²SCAN and 0.4 eV off in HSE06, and up to 1.7 and 1.1 too low."}, "notes": ["The slab was started in the crystal's magnetic order, and no other was tried at the face.", "The band edges are the crystal's own, and leave out the face's states in the gap.", "The moments are sizes, for each element's outermost atoms, however deep those lie. Each is within a sphere whose radius is about 0.4 of its atom's shortest bond, so a change in that bond at the face changes the value by that alone.", "The cut isn't flat, but goes round some atoms.", "The cut breaks 5.7 Cu–O (2.09 Å) bonds per nm², for the two new faces together.", "The slab's atoms weren't shaken in DFT, so any distortion that orders the orbitals at the face may have been missed. In our tests with a U on six faces whose ions have a choice of orbitals, shaking lowered two surface energies, by 12 and 23%.", "The slab is bare and stoichiometric. A learned potential (PET-OMat) chose its cut and starting positions, from which r²SCAN relaxed it, with its middle held. A reconstruction may have been missed.", "The remaining notes are on the crystal's structure and ground state.", "r²SCAN can choose the wrong magnetic order, or give one to a crystal that really has none."], "caution": "The crystal's structure or ground state is in some doubt; see the notes after the results.", "structure": {"cell": {"a": 10.374, "b": 9.001, "c": 5.271, "beta": 111.12}, "sites": [["Cu", "4e", 0, 0.1022, 0.25], ["As", "8f", 0.218, 0.4011, 0.2546], ["O", "8f", 0.1101, 0.0789, 0.6311], ["O", "8f", 0.1439, 0.4966, 0.4563], ["O", "8f", 0.1552, 0.2324, 0.1987]], "relaxed_in": "r²SCAN", "starting_structure": "a calculated one from the Alexandria database", "slab": {"atoms": 54, "thickness_A": 19.8, "surface_cell": {"a": 5.27, "b": 6.87, "gamma": 74.2}}}, "values": {"surface_energy_J_per_m2": 0.45, "ionisation_energy_eV": 8.2, "electron_affinity_eV": 7.39, "ionisation_energy_hse06_eV": 9.91, "electron_affinity_hse06_eV": 6.32, "gap_at_face_eV": 0.47, "empty_surface_states_below_conduction_bottom_eV": 0.35, "tensile_surface_stress_averaged_over_directions_N_per_m": 1.3, "outer_atoms_move_out_from_slab_middle_A": {"O": 0.1}, "moment_within_spheres_of_topmost_atoms_μB": {"Cu": 0.69}, "their_moment_within_spheres_in_the_crystal_μB": {"Cu": 0.72}}, "ground_state": {"method": "r²SCAN", "program": "dft", "energy_above_hull_meV_per_atom": 28, "magnetic_order": "antiferromagnetic"}, "notes_on_the_results": {"notes": ["The remaining notes are on the crystal's structure and ground state.", "The crystal lies 28 meV per atom above another structure of this formula, one from Alexandria in space group C2/m.", "Without a U, the gap in r²SCAN of a compound with moments on an open d shell can be several times too narrow."]}, "run_times": {"this_property": ["The learned potential PET-OMat, first guess at the structure, which DFT may not use (18 atoms): 9 s on 4 vCPUs (Intel Xeon).", "The learned potential PET-OMat, screening and relaxations of candidate slabs, 3 runs (at most 96 atoms): from 2.2 min (1 face) to 6.8 min (13 faces) on 16 vCPUs, summing to 12 min.", "r²SCAN relaxation in a fixed cell, 7 runs (spin-polarised, cell with vacuum): from 1.7 min (54 atoms, 12 k-points, 10 steps) to 8.1 min (90 atoms, 15 k-points, 10 steps) on 16 vCPUs, summing to 27 min.", "r²SCAN single point, 13 runs (spin-polarised): from 25 s (54 atoms, 8 k-points, cell with vacuum) to 8.0 min (90 atoms, 24 k-points, cell with vacuum) on 16 vCPUs, summing to 27 min.", "r²SCAN single point with band energies, 4 runs (spin-polarised): from 20 s (18 atoms, 90 k-points, bands at 1 k-point) to 6.5 min (90 atoms, 24 k-points, bands at 18 k-points, cell with vacuum) on 16 vCPUs, summing to 13 min.", "r²SCAN single point with band energies (18 atoms, 36 k-points, bands at 1 k-point, spin-polarised): 32 s on 4 vCPUs (Intel Xeon).", "HSE06 single point with band energies (18 atoms, 36 k-points, bands at 2 k-points, spin-polarised): 34 s on 16 vCPUs (AMD EPYC).", "HSE06 single point, 3 runs (spin-polarised, cell with vacuum): from 3.8 min (36 atoms, 12 k-points) to 8.8 min (54 atoms, 8 k-points) on 16 vCPUs (Intel Xeon), summing to 20 min.", "Together these used 27 vCPU-hours.", "These runs were for 4 cuts of its faces together."]}}